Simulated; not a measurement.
{"formula": "AcRh3Sn2", "space_group": "P6/mmm", "property": "Bader charges", "method": {"name": "r²SCAN, with Bader's analysis of the density", "program": "our DFT code", "known_error": "In our tests on over 100 crystals, our DFT code's and VASP's mean charges of an element differed by 0.01 e in the median, and by about 0.3 e at most, in perchlorates, where our DFT code's match a calculation with all the electrons."}, "notes": ["A Bader charge is not an oxidation state: in a salt it's usually smaller, and in an alloy it also counts how the atoms share the space.", "Our own script averages the atoms' charges, and gives any maximum of the density on a bond between two like atoms of a non-metal or metalloid to those atoms.", "Electrons between the atoms, as in an electride, count as an atom's unless the density has a maximum there.", "The values leave out spin–orbit coupling."], "structure": {"cell": {"a": 5.945, "c": 4.049}, "sites": [["Ac", "1a", 0, 0, 0], ["Rh", "3g", 0.5, 0, 0.5], ["Sn", "2c", "1/3", "2/3", 0]], "relaxed_in": "r²SCAN", "starting_structure": "a calculated one from the Alexandria database"}, "values": {"mean_charges_e": {"Ac": 1.74, "Rh": -0.81, "Sn": 0.34}, "mean_basin_volumes_Å3": {"Ac": 25.2, "Rh": 20.8, "Sn": 18.1}}, "ground_state": {"method": "r²SCAN", "program": "our DFT code", "energy_above_hull_meV_per_atom": 0, "magnetic_order": "none"}, "run_times": {"this_property": ["Our DFT code, r²SCAN single point with Bader charges (6 atoms, 972 k-points): 33 s on 4 vCPUs (Intel Xeon)."]}}